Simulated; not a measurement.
{"formula": "TlGaOSe", "space_group": "Pca2_1", "property": "relaxed structure and formation energy", "method": {"name": "r²SCAN+rVV10", "program": "our DFT code", "known_error": "On layered crystals in our tests, it missed measured formation enthalpies by 0.08 eV per atom and volumes by 1.9% on average. Its competing phases and elements may have used any of our builds. Put on one zero, their energies agreed within 0.13 meV per atom in nine of ten, but about one magnetic run in fifty ended in another state."}, "notes": ["The values with spin–orbit coupling rest on a further run, with no atom moved. All the others leave it out. In our tests on six compounds, our DFT code and VASP differed by 0.01 eV per atom on average in the coupling's effect on the formation energy.", "The hull is built from a list of measured and predicted phases of these elements, in the same method. Most of those were relaxed by a learned potential and then loosely by DFT, which in a few left the potential's cell as it was.", "Without spin–orbit coupling, which lowers free atoms of Tl, Pb, Bi and Po, the cohesive energy is too high.", "Our list of phases has no other structure of this formula, so none was compared.", "The gap in r²SCAN+rVV10 is typically 20 to 30% too narrow, by our tests.", "With spin–orbit coupling a gap in r²SCAN+rVV10 is usually too narrow, so it needn't be nearer the real one than the gap without."], "values": {"formation_energy_eV_per_atom": -1.167, "energy_above_hull_meV_per_atom": 59, "cohesive_energy_eV_per_atom": 3.9, "band_gap_eV": 1.3, "gap_is_direct": false, "least_direct_gap_eV": 1.4, "density_g_per_cm3": 6.98, "volume_Å3_per_atom": 21.96, "magnetic_order": "none", "formation_energy_with_spin_orbit_eV_per_atom": -1.139, "band_gap_with_spin_orbit_eV": 1.15, "least_direct_gap_with_spin_orbit_eV": 1.24, "dimensions_of_bonding": 2, "is_polar": true, "nearest_neighbours_Å": {"Ga–O": 1.89, "Ga–Se": 2.3, "Tl–Se": 2.98}, "neighbours": {"Tl": "4 Se at 2.98 to 3.23 Å and 4 Tl (2 at 3.77 and 2 at 3.79 Å)", "Ga": "3 O (2 at 1.89 and 1 at 1.90 Å) and 1 Se at 2.30 Å [GaO₃Se tetrahedron, angles 101 to 116°]", "O": "3 Ga (2 at 1.89 and 1 at 1.90 Å)", "Se": "1 Ga at 2.30 Å and 4 Tl at 2.98 to 3.23 Å"}, "shortest_distances_of_other_pairs_Å": {"Ga–Ga": 3.24}, "lowest_mixture_of_other_formulas": [{"formula": "Ga2O3", "space_group": "C2/m", "share_of_atoms": 0.417, "formation_energy_eV_per_atom": -2.147, "structure_is_from": "the Materials Project"}, {"formula": "TlGaSe2", "space_group": "I4/mcm", "share_of_atoms": 0.333, "formation_energy_eV_per_atom": -0.675, "structure_is_from": "the Materials Project"}, {"formula": "Tl2Se", "space_group": "P3", "share_of_atoms": 0.25, "formation_energy_eV_per_atom": -0.424, "structure_is_by_analogy": true}], "energy_above_that_mixture_meV_per_atom": 59}, "structure": {"cell": {"a": 5.715, "b": 11.6, "c": 5.301}, "sites": [["Tl", "4a", 0.0126, 0.1155, 0], ["Ga", "4a", 0.0875, 0.428, 0.4348], ["O", "4a", 0.1325, 0.4752, 0.097], ["Se", "4a", 0.0025, 0.7637, 0.9955]], "relaxed_in": "r²SCAN+rVV10", "before_relaxation": {"source": "a calculated one from the Open Quantum Materials Database", "space_group": "P2_1", "cell": {"a": 5.797, "b": 5.373, "c": 11.677, "beta": 92.92}, "sites": [["Tl", "2a", 0.0081, 0, 0.1147], ["Tl", "2a", 0.4778, 0.4898, 0.118], ["Ga", "2a", 0.0805, 0.5469, 0.4274], ["Ga", "2a", 0.4053, 0.0461, 0.4282], ["O", "2a", 0.1316, 0.8837, 0.477], ["O", "2a", 0.3636, 0.3831, 0.4752], ["Se", "2a", 0.0149, 0.0016, 0.7679], ["Se", "2a", 0.4909, 0.9933, 0.2368]]}}, "notes_on_the_results": {"notes": ["DFT reaches this structure both by itself and after a learned potential has taken the relaxation's first steps. No distortion of lower symmetry was looked for, except any that an order of spins or orbitals brings, so the crystal may be unstable against one.", "The crystal's relaxation began in space group P2_1 with 16 atoms in the primitive cell, and ended within 0.03 Å of the higher symmetry of space group Pca2_1.", "Through its 4 Se, Tl shares edges with 4 Tl, and corners with 4 Tl (Tl–Se–Tl 124 to 128°) and 4 Ga. Through its 3 O and 1 Se, Ga shares corners with 4 Tl and 6 Ga (Ga–O–Ga 117 to 122°).", "The strongest bonds, judged by their lengths, form layers, and the shortest contact between those is Tl–Tl at 3.77 Å.", "The formation energy is relative to hcp Tl, α-Ga, O₂ molecules and trigonal Se.", "No moments survive from a start with parallel spins.", "The band gap is indirect, from a point near k = (0, 0.5, 0.33) to a point near k = (0.26, 0.5, 0). The least direct gap lies at a point near k = (0.29, 0.47, 0). Here k is in the reciprocal axes of the conventional cell."]}, "run_times": {"relaxation_and_ground_state": ["The learned potential PET-MAD, first guess at the structure, which DFT may not use (16 atoms): 24 s on 4 vCPUs (AMD EPYC).", "Our DFT code, r²SCAN+rVV10 single point, 3 runs (16 atoms): from 20 s (18 k-points) to 1.7 min (24 k-points, spin-polarised) on 4 vCPUs (Intel Xeon), summing to 3.7 min.", "Our DFT code, r²SCAN+rVV10 relaxation, 4 runs (16 atoms): from 16 s (24 k-points, 5 steps) to 28 s (120 k-points, 2 steps) on 16 vCPUs (Intel Xeon), summing to 83 s.", "Our DFT code, r²SCAN+rVV10 single point with band energies, 3 runs (16 atoms, 24 k-points): from 23 s (bands at 39 k-points) to 25 s (bands at 68 k-points) on 16 vCPUs (Intel Xeon), summing to 72 s.", "Our DFT code, r²SCAN+rVV10+SOC single point with band energies, 2 runs (16 atoms, 18 k-points): 41 s (bands at 16 k-points) and 91 s (with a search for the band edges over many further k-points) on 16 vCPUs (Intel Xeon).", "Together these used 93 vCPU-minutes."]}}